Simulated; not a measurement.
{"formula": "K3DyAs2S8", "space_group": "C2/c", "property": "refractive index and optical absorption", "method": {"name": "r²SCAN+rVV10 by independent particles, moved to HSE06's gap, without excitons, local fields, phonons or spin–orbit coupling", "program": "our DFT code"}, "notes": ["Local fields, which are strong in a molecule or a molecular ion, would lower the index most along its bonds, and can halve the birefringence. The 4f electrons of Dy are held in the core, so every transition from or to them is missing, and the real crystal can absorb light below these onsets.", "The onsets share the error of HSE06's gap. In our tests on six semiconductors with 4f electrons in the core, HSE06's gap was narrower than the measured one, mostly an edge of absorption, by 0.35 eV on average and by up to 0.6.", "Coordinates of k are in the reciprocal axes of the conventional cell.", "The remaining notes are on the crystal's structure and ground state.", "Dy is calculated as trivalent, with its 4f electrons held in the core, so their moment and levels are left out. Its PAW file is pslibrary's, regenerated with an added f projector that was set by agreement with VASP.", "The gap in r²SCAN+rVV10 is usually too narrow, but the 4f levels that are left out, above all Pr's and Tb's, can really lie inside a wide gap, and make the real one narrower still."], "structure": {"cell": {"a": 10.313, "b": 18.511, "c": 8.742, "beta": 116.7}, "sites": [["K", "4a", 0, 0, 0], ["K", "4e", 0, 0.236, 0.25], ["K", "4e", 0, 0.4938, 0.25], ["Dy", "4e", 0, 0.7436, 0.25], ["As", "8f", 0.2193, 0.3778, 0.1012], ["S", "8f", 0.0129, 0.3559, 0.5219], ["S", "8f", 0.1793, 0.176, 0.6512], ["S", "8f", 0.2004, 0.1732, 0.064], ["S", "8f", 0.2464, 0.0085, 0.8741]], "relaxed_in": "r²SCAN+rVV10", "starting_structure": "a calculated one from the Materials Project"}, "values": {"refractive_index_at_long_wavelengths": 2.12, "electronic_permittivity": 4.48, "refractive_index_at_589_nm": 2.21, "refractive_index_at_589_nm_by_polarisation": {"at 31° from a": 2.12, "at 58° from c": 2.24, "along b": 2.27}, "birefringence_at_long_wavelengths": 0.109, "birefringence_at_589_nm": 0.143, "abbe_number": 15, "onset_of_direct_absorption_at_1_per_μm_eV": 3.16, "onset_above_band_gap_eV": 0.39, "onset_of_direct_absorption_at_10_per_μm_eV": 3.61, "direct_absorption_at_589_nm_per_μm": 0, "efficiency_of_an_ideal_solar_cell_0.5_μm_thick_by_direct_absorption_percent": 2.8}, "ground_state": {"method": "r²SCAN+rVV10", "program": "our DFT code", "energy_above_hull_meV_per_atom": 0, "magnetic_order_without_4f_moments": "none"}, "notes_on_the_results": {"notes": ["Every transition is moved up by 0.76 eV, which makes the least direct gap 2.88 eV, as in HSE06. The band gap in HSE06 is 2.77 eV, and without phonons nothing is absorbed between the two.", "The transition across r²SCAN+rVV10's least direct gap, at the zone-boundary point k = (0, 1, 0), is forbidden or nearly so: its Kane energy 2|p|²/m is under 0.01 eV. The first transition at that point whose mean Kane energy is 1 eV or more lies 2.34 eV higher.", "Some polarisation reaches 1 per μm at 3.10 eV, and at 3.36 eV all of them do, a spread of 0.27 eV. The first polarisation lies along b and the last at 17° from c, 90° apart.", "Up to 10 eV, the mean ε₂, smoothed, has peaks of 2.1 at 4.0 eV, 8.2 at 7.8 eV and 5.9 at 9.4 eV.", "Sunlight (AM1.5G) offers 3.4 mA/cm² above the band gap of 2.77 eV, of which a film 500 nm thick on a mirror, with no reflection at its front, absorbs 1.3 by direct transitions. With only the radiative loss of a perfect absorber with that gap, a film's efficiency would be 2.8%."], "on_the_method": {"known_error": "We have no test with 4f electrons held in the core, and in our tests on 54 other crystals with direct gaps over 1.2 eV, it missed the refractive index measured below the gap by 3% on average."}}, "run_times": {"this_property": ["Our DFT code, HSE06 single point with band energies (28 atoms, 12 k-points, bands at 3 k-points): 2.9 min on 32 vCPUs (AMD EPYC).", "Our DFT code, r²SCAN+rVV10 single point with independent-particle optics, 2 runs (28 atoms, 24 k-points): 36 s (1 k-point for the optics, 60 empty bands) and 6.8 min (144 empty bands) on 16 vCPUs (AMD EPYC).", "Together these used 3.5 vCPU-hours."]}}